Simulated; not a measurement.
{"formula": "CsTiF4", "space_group": "P4/nmm", "property": "electronic permittivity and Born charges", "method": {"name": "HSE06 perturbation theory, with the ions held, on the structure from r²SCAN+U (U = 1.4 eV on Ti), in its magnetic order", "program": "dft", "known_error": "In our tests of HSE06 on 15 magnetic insulators, beside four in which it gave no value or didn't finish, the electronic permittivity was typically 6% from the measured one, and no crystal's mean error was much over 10%, except in two compounds of Eu, whose values were 20 and 51% too high."}, "notes": ["The indices and the reflectance, at normal incidence, hold well below the gap and above the vibrations, and the polarisability is by Clausius and Mossotti's relation. A single permittivity is a mean over directions, and the single index and the reflectance follow from the mean electronic permittivity. The principal indices are listed lowest first, and the birefringence is their spread.", "Tensors have x along a and y in the plane of a and b, and a Born tensor is that of the atom at its site's listed position, with a row for each direction of the field. An element's sites are numbered in the structure's order.", "The structure's stability wasn't tested in HSE06.", "The remaining notes are on the crystal's structure and ground state.", "In our tests on five chlorides and bromides, the gap in r²SCAN with a U was up to 1.5 eV too narrow. We have tested no fluoride, whose gap may be several eV too narrow.", "r²SCAN+U can choose the wrong magnetic order, or give one to a crystal that really has none.", "A U can give moments to a compound with one d electron that really has none, as it does the metal SrVO₃, and VO₂, whose ions really pair."], "structure": {"origin_choice": 2, "cell": {"a": 7.994, "c": 6.478}, "sites": [["Cs", "2a", 0.75, 0.25, 0], ["Cs", "2c", 0.25, 0.25, 0.0618], ["Ti", "4e", 0, 0, 0.5], ["F", "8i", 0.25, 0.5047, 0.4389], ["F", "8j", 0.0369, 0.0369, 0.7848]], "relaxed_in": "r²SCAN+U (U = 1.4 eV on Ti)", "starting_structure": "a measured one from the Crystallography Open Database"}, "values": {"electronic_permittivity": 2.29, "refractive_index": 1.51, "principal_refractive_indices": [1.505, 1.505, 1.529], "birefringence": 0.024, "reflectance_below_the_gap": 0.042, "electronic_polarisability_Å3_per_formula_unit": 7.43, "electronic_permittivity_tensor": [[2.27, 0, 0], [0, 2.27, 0], [0, 0, 2.34]], "born_charges_e": [{"site": "Cs1", "mean": 1.35, "tensor": [[1.34, 0, 0], [0, 1.34, 0], [0, 0, 1.36]]}, {"site": "Cs2", "mean": 1.38, "tensor": [[1.31, 0, 0], [0, 1.31, 0], [0, 0, 1.52]]}, {"site": "Ti", "mean": 3.56, "tensor": [[3.37, 0.03, -0.05], [0.03, 3.37, -0.05], [0.04, 0.04, 3.93]]}, {"site": "F1", "mean": -1.22, "tensor": [[-2.2, 0, 0], [0, -0.65, -0.04], [0, -0.03, -0.82]]}, {"site": "F2", "mean": -1.24, "tensor": [[-0.92, -0.02, -0.2], [-0.02, -0.92, -0.2], [-0.19, -0.19, -1.86]]}]}, "ground_state": {"method": "r²SCAN+U", "program": "dft", "energy_above_hull_meV_per_atom": 0, "magnetic_order": "antiferromagnetic"}, "run_times": {"this_property": ["HSE06 single point (24 atoms, 3×3×3 k-mesh, spin-polarised): 11 min on 16 vCPUs (Intel Xeon).", "HSE06 DFPT permittivity and Born charges with their ground state (24 atoms, 3×3×3 k-mesh, further k-points of its own for the field's response, spin-polarised): 4.2 min on 32 vCPUs (AMD EPYC).", "Together these used 5.3 vCPU-hours."]}}